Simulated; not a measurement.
{"formula": "Hf2Ir3Si", "space_group": "R-3m", "property": "optical response and colour of a metal", "method": {"name": "r²SCAN", "program": "dft", "known_error": "In our tests on 21 metals, its reflectance near 633 nm missed the measured one by 4 percentage points in the median, but by 19 to 28 in copper, TiN and AuAl₂, and in an earlier test by 38 in VN."}, "notes": ["The spectrum is that of independent particles, without local fields or spin–orbit coupling. The free electrons' damping isn't calculated, but taken as 0.1 eV. The transitions between bands are smeared by 0.1 eV, and their lifetimes, which would smooth peaks and dips, are left out.", "A reflectance is a flat surface's at normal incidence, and the colour is that of its mirror reflection in daylight. They and ε are means over polarisations. The film is free-standing and has that mean ε, and the sunlight is AM1.5G. The sphere is far smaller than the wavelength, and a value for a range is a mean over photon energy.", "The lowest plasmon is taken as the first energy at which ε₁ rises through zero with an ε₂ under 2, or under 5 if that zero is sharp. The strongest peak of energy loss can lie far higher. Over 8 eV ε₁ often grazes zero, so the plasmon can be many eV wide, and another zero could have counted. Its energy hasn't been tested against measurement."], "values": {"unscreened_plasma_energy_of_free_electrons_eV": 4.67, "least_unscreened_plasma_energy_over_polarisations_eV": 3.86, "polarisation_of_plasmon_and_onset": "along c", "lowest_plasmon_eV": 21.22, "interband_onset_eV": null, "reflectance_percent": {"450 nm": 49, "550 nm": 50, "633 nm": 54, "650 nm": 55}, "permittivity_at_633_nm": {"ε1": -0.54, "ε2": 19}, "interband_ε2": {"0.5 eV": 43, "0.75 eV": 45, "1 eV": 40, "1.25 eV": 31, "1.5 eV": 30, "2 eV": 18, "3 eV": 14, "5 eV": 11}, "plasmonic_quality_−ε1/ε2_at_633_nm": 0.03, "colour_CIELAB": {"L*": 77, "a*": 2, "b*": 1, "C*": 2}, "sunlight_absorbed_by_an_opaque_piece_percent": 41, "daylight_through_a_10_nm_film_percent": 24, "width_of_hyperbolic_range_eV": 0.0, "absorption_of_a_small_sphere_in_water_um2_per_um3": {"400 to 700 nm": 15, "700 to 1350 nm": 4.0}, "mean_interband_ε2_from_800_to_2500_nm": 38}, "structure": {"cell": {"a": 5.331, "c": 11.657}, "sites": [["Hf", "6c", 0, 0, 0.3725], ["Ir", "9d", 0.5, 0, 0.5], ["Si", "3a", 0, 0, 0]], "relaxed_in": "r²SCAN", "starting_structure": "a calculated one from the Alexandria database"}, "ground_state": {"method": "r²SCAN", "program": "dft", "energy_above_hull_meV_per_atom": 65, "magnetic_order": "none"}, "notes_on_the_results": {"notes": ["The free electrons' plasma energy is 4.67 eV (3.9 across c and 6.0 along c). The plasmon is given for light polarised along c, where the crystal conducts best. That polarisation's ε₁ first rises through zero at 2.19 eV, but with an ε₂ of 14 that is too damped to count as a plasmon. The lowest zero that is sharp, or has little loss, is the plasmon at 21.22 eV.", "For light polarised along c, the ε₂ of the transitions between bands is already over 1 at 0.3 eV, the lowest energy that is looked at, so no onset is given. A clear window, in which it stays under 1 just above the plasmon, is looked for only where the plasmon lies under 5 eV.", "At 633 nm, by axis, ε is 1.1 + 22i across c and −3.9 + 13i along c.", "The absorption of a small sphere of it in water has no strong, clear peak between 0.5 and 5 eV, but rises to 44 μm² per μm³ by 5 eV. The sphere's plasmon needs ε₁ near −3.5 and a small ε₂.", "From 6.23 eV to 8 eV, the highest that is looked at, ε₁ is negative for one polarisation and positive for another, and that is the widest of several such stretches. But to count as hyperbolic it has to be larger in size than ε₂ in both, and no such range is 0.05 eV wide. Within that stretch it comes nearest at 7.25 eV, where ε is 2.1 + 8.0i across c and −2.1 + 8.4i along c."]}, "run_times": {"this_property": ["r²SCAN single point with independent-particle optics (6 atoms, 676 k-points, 338-point k-mesh for the optics, 110 bands, k·p interpolation between the k-points): 53 s on 4 vCPUs (AMD EPYC)."]}}